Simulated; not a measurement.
{"material": "amorphous ZrO₂", "defect": "V in place of Zr", "method": "These results are calculated by density functional theory, in the hybrid HSE06 unless a key names another functional. The film is modelled by 6 periodic cells, with no surface, which were chosen from 12 for a low energy and a wide gap. First the learned potential PET-MAD-S 1.6 quenched them from the melt at about 70 K/ps, with springs to keep hot anions from pairing. r²SCAN then aged each by keeping whichever of over 100 local disturbances lowered it, and r²SCAN+rVV10 relaxed it to zero stress. Plain r²SCAN then relaxed its atoms once more. Each site is a random Zr atom of a cell. The film only relaxes about the defect, and isn't melted or annealed with it, so an impurity that was there during growth may be bonded otherwise. Our plane-wave PAW DFT code relaxed each charge at fixed volume and spin, first in r²SCAN (500 eV) from distorted starts and from the neighbouring charges' structures, and then in HSE06 (450 eV) from the best of those, at Γ. Spin–orbit coupling and zero-point motion are left out. Charged cells have Kumagai and Oba's correction, and vertical levels that of Gake et al., both in our own code, with the film's dielectric constants from perturbation theory in r²SCAN, at Γ in one to three of its cells.", "known_error": "In our tests, mostly on vacancies, H and main-group guests in oxides and nitrides, a site's thermodynamic level in HSE06 moved by 0.05 eV in VASP at the same structures (root mean square), by 0.2 in a cell four times as large, and by 0.2 with 60% more starts, which moved a mean of six sites by 0.1. Most hardly moved, and a few by 1 eV or more. Those starts moved HSE06's vertical levels by 0.4 eV, and formation energies in both HSE06 and r²SCAN by 0.2, apart from two sites in Si₃N₄. Where we compared them, HSE06's gaps of such cells lay from about 1.5 eV under measured ones (SiO₂ and AlN) to about 1 over (Nb₂O₅), so whether a level near an edge is in a real film's gap isn't settled.", "check_against_measurements": "In HSE06, eleven vertical levels in amorphous oxides were 0.9 eV from measured absorption, photoemission and detrapping energies (root mean square), which misses our bar of 0.6, though an absorption also has the attraction that these leave out. The error in a change was 1.2 eV, against 2.1 for predicting none. HSE06's thermodynamic levels in two silicate glasses failed against redox potentials in melts: under 80% of pairs were in order, and changes were worse than predicting none. A melt compensates each charge and these cells don't, and the errors follow the defect's charge, by about 1 eV for each unit.", "definitions": "A level is the Fermi level at which two relaxed charges are equal in energy, whatever barrier lies between them. A vertical level keeps the atoms of its first charge, and has no attraction between electron and hole. Each method's edges are its own highest filled and lowest empty levels of the same cell with nothing added. They can be tail states, and they and the film's own traps can lie on the miscoordinated atoms that a fast quench leaves. U is the level at which a charge gains an electron less that at which it loses one. It is given only at sites where every carrier is on or beside the defect, and the spin on the V changes in both steps with no bond between anions made or broken, so its mean needn't be the difference of the mean levels. A carrier counts as spread if under about half of it lies in a sphere of 15 atoms' volume. So small a cell can't hold a shallow, hydrogen-like state. A state with no unpaired electron is spin-restricted. Each method has its own state of each charge, which is the lowest that it found, except that one with a spread carrier has to be 0.7 eV lower to count, and one with a carrier trapped elsewhere 0.5 eV. Charges that weren't tried can be lower, as the film itself can trap further carriers. A bond is any contact within 0.45 Å of the covalent radii's sum that no third atom bridges at over 80°. Formation energies have the Fermi level at the method's own valence edge, and exchange atoms with bcc V and ω-Zr. They leave out what the glass itself gained, where undoing the defect shows a gain. If the V held all the change, its formal valence would be the charge plus 4. An atom's spin or share is that in its Voronoi cell.", "charges_tried": ["+1", "0", "−1", "−2"], "site": "1 of 6", "place_angstrom": [4.95, 2.17, 7.93], "bonds_of_the_Zr_that_was_there_in_r2scan": "O at 2.01, O at 2.05, O at 2.13, O at 2.18, O at 2.24, O at 2.26, O at 2.61 Å", "the_host_cells_atoms_by_number_of_bonds_in_r2scan": {"O": {"2": 1, "3": 48, "4": 23}, "Zr": {"5": 1, "6": 12, "7": 23}}, "structure_before_relaxing_made_from_the_r2scan_host": {"lattice_angstrom": [[10.781, -0.243, 0.271], [-0.239, 11.402, 0.036], [0.272, 0.034, 10.858]], "positions_angstrom": {"O1": [11.08, 0.84, 10.55], "O2": [0.97, 1.37, 7.25], "O3": [10.12, 6.13, 8.56], "O4": [5.57, 4.63, 1.1], "O5": [1.54, 9.35, 1.35], "O6": [9.0, 8.12, 9.72], "O7": [5.75, 11.24, 7.45], "O8": [2.54, 5.81, 5.42], "O9": [9.94, 6.13, 0.72], "O10": [10.01, 3.56, 1.99], "O11": [0.52, 10.02, 9.43], "O12": [8.1, 4.27, 5.64], "O13": [11.04, 8.69, 3.85], "O14": [5.45, 4.95, 3.89], "O15": [10.36, 9.97, 7.36], "O16": [4.99, 7.62, 0.93], "O17": [-0.52, 7.84, 6.15], "O18": [5.62, 1.86, 1.36], "O19": [8.41, 4.07, 10.84], "O20": [6.07, 11.73, 3.92], "O21": [2.15, 5.17, 8.2], "O22": [10.06, 2.67, 4.63], "O23": [7.68, 6.67, 6.72], "O24": [0.89, 3.88, 10.21], "O25": [4.41, 1.62, 6.08], "O26": [2.54, 5.73, 0.32], "O27": [3.29, 10.88, 4.7], "O28": [9.12, -0.2, 4.6], "O29": [1.23, 0.35, 2.14], "O30": [2.76, -0.11, 10.47], "O31": [3.28, 3.02, 0.6], "O32": [5.83, 7.79, 3.59], "O33": [5.27, 1.02, 9.83], "O34": [-0.43, 5.56, 4.37], "O35": [0.93, 6.89, 2.11], "O36": [8.14, 5.87, 2.97], "O37": [4.39, 6.22, 8.71], "O38": [1.71, 8.08, 8.19], "O39": [9.53, 9.22, 1.45], "O40": [6.79, 6.54, 9.44], "O41": [3.18, 8.34, 5.77], "O42": [7.19, 1.91, 5.92], "O43": [7.02, 2.24, 8.62], "O44": [8.09, 4.61, 8.17], "O45": [1.83, 4.36, 2.76], "O46": [7.95, 9.43, 6.35], "O47": [5.34, 3.95, 9.29], "O48": [3.11, 2.7, 8.68], "O49": [8.62, 0.52, 7.54], "O50": [9.14, 12.41, 2.06], "O51": [3.34, 8.42, 10.37], "O52": [5.46, 3.86, 6.73], "O53": [7.6, 7.27, 0.99], "O54": [1.35, 13.51, 4.16], "O55": [4.26, 8.84, 8.1], "O56": [7.71, 1.47, 0.09], "O57": [8.6, 8.17, 4.15], "O58": [2.2, 3.26, 6.22], "O59": [4.01, -0.4, 2.04], "O60": [6.9, -1.09, 1.78], "O61": [2.76, 11.06, 7.49], "O62": [4.19, 2.66, 3.62], "O63": [8.66, 10.75, 9.94], "O64": [9.89, 2.33, 8.91], "O65": [3.8, 6.16, 2.57], "O66": [6.35, 9.64, 9.93], "O67": [5.17, 6.74, 6.21], "O68": [7.3, 2.79, 3.3], "O69": [0.91, -0.24, 4.74], "O70": [3.38, 8.62, 3.16], "O71": [10.54, 3.9, 6.92], "O72": [5.75, 9.67, 5.21], "Zr73": [6.19, 6.28, 2.16], "Zr74": [7.76, 9.18, 0.33], "Zr75": [7.16, 0.15, 9.12], "Zr76": [3.02, 6.83, 7.28], "Zr77": [8.75, 6.02, 10.06], "Zr78": [9.77, 7.43, 2.54], "Zr79": [0.27, 10.77, 0.55], "Zr80": [10.62, 0.96, 3.77], "Zr81": [2.57, 9.82, 9.11], "Zr82": [2.13, -1.22, 3.24], "Zr83": [5.73, 3.05, 4.8], "Zr84": [5.13, 9.99, 3.16], "Zr85": [10.4, 0.12, 8.64], "Zr86": [6.22, 5.5, 7.68], "Zr87": [3.86, 4.08, 2.33], "Zr88": [1.07, 3.33, 8.03], "Zr89": [9.64, 2.4, 0.26], "Zr90": [5.27, 7.92, 9.79], "Zr91": [7.38, -0.11, 5.74], "Zr92": [3.96, 6.89, 4.46], "Zr93": [7.01, 7.96, 5.35], "Zr94": [8.51, 2.8, 7.26], "Zr95": [2.76, 7.63, 1.37], "Zr96": [10.51, 8.19, 8.39], "Zr97": [3.4, 4.5, 9.7], "Zr98": [1.14, 4.1, 4.72], "Zr99": [0.68, 5.1, 1.08], "Zr100": [4.07, 1.07, 11.47], "Zr101": [4.12, 10.05, 6.43], "Zr102": [8.82, 4.11, 3.72], "Zr103": [6.63, 3.13, 10.69], "Zr104": [2.4, 1.22, 5.74], "Zr105": [7.3, 1.0, 2.21], "Zr106": [9.49, 5.68, 6.56], "Zr107": [9.9, 9.42, 5.4], "V108": [4.95, 2.17, 7.93]}}, "gap_in_hse06_ev": 5.28, "gap_in_r2scan_ev": 4.11, "levels": [{"charges": "+1/0", "above_valence_edge_in_hse06_ev": 1.86, "below_conduction_edge_in_hse06_ev": 3.42, "above_valence_edge_in_r2scan_ev": 1.55}, {"charges": "0/−1", "above_valence_edge_in_hse06_ev": 2.84, "below_conduction_edge_in_hse06_ev": 2.44, "above_valence_edge_in_r2scan_ev": 2.33}, {"charges": "−1/−2", "above_valence_edge_in_hse06_ev": 4.19, "below_conduction_edge_in_hse06_ev": 1.09, "above_valence_edge_in_r2scan_ev": 3.45}], "vertical_levels": [{"from_charge": "+1", "to_charge": "0", "above_valence_edge_in_hse06_ev": 3.05, "below_conduction_edge_in_hse06_ev": 2.23}, {"from_charge": "0", "to_charge": "+1", "above_valence_edge_in_hse06_ev": 0.72, "below_conduction_edge_in_hse06_ev": 4.56}, {"from_charge": "0", "to_charge": "−1", "above_valence_edge_in_hse06_ev": 4.28, "below_conduction_edge_in_hse06_ev": 1.0}, {"from_charge": "−1", "to_charge": "0", "above_valence_edge_in_hse06_ev": 1.47, "below_conduction_edge_in_hse06_ev": 3.81}, {"from_charge": "−1", "to_charge": "−2", "above_valence_edge_in_hse06_ev": 5.26, "below_conduction_edge_in_hse06_ev": 0.02}, {"from_charge": "−2", "to_charge": "−1", "above_valence_edge_in_hse06_ev": 3.09, "below_conduction_edge_in_hse06_ev": 2.19}], "u_by_charge_in_hse06_ev": {"0": 0.98, "−1": 1.35}, "states_in_hse06": [{"charge": "+1", "unpaired_electrons": 0, "lowest_of_the_charges_tried_at_fermi_levels": "below 1.86 eV", "formation_energy_in_r2scan_ev": 2.02, "correction_included_in_hse06_ev": -0.02, "bonds_of_the_added_V": "O at 1.64, O at 1.74, O at 1.88, O at 2.00, O at 2.12, O at 2.15 Å", "unpaired_electrons_tried_in_either_method": [0], "starts": {"HSE06": 2, "r²SCAN": 8}, "largest_force_ev_per_angstrom": 0.017, "relaxed_positions_of_atoms_that_moved_over_0.15_angstrom": {"O2": [1.0, 1.35, 7.41], "O7": [5.87, 10.93, 7.36], "O14": [5.87, 5.35, 4.11], "O22": [10.18, 2.72, 4.52], "O25": [4.43, 1.54, 6.78], "O27": [3.34, 11.0, 4.78], "O33": [5.18, 1.08, 9.68], "O36": [8.33, 5.93, 2.88], "O43": [6.84, 2.23, 8.52], "O48": [3.31, 2.76, 8.67], "O61": [2.66, 10.88, 7.41], "O62": [4.36, 3.05, 3.84], "O63": [8.51, 10.82, 9.89], "O68": [7.36, 2.92, 3.24], "Zr75": [7.0, 0.13, 8.99], "Zr83": [6.04, 3.43, 4.8], "Zr102": [8.96, 4.18, 3.66], "Zr104": [2.36, 1.13, 5.87], "V108": [4.91, 2.45, 8.04]}}, {"charge": "0", "unpaired_electrons": 1, "carriers": "on or beside the defect", "lowest_of_the_charges_tried_at_fermi_levels": "above 1.86 eV and below 2.84 eV", "formation_energy_in_r2scan_ev": 3.57, "bonds_of_the_added_V": "O at 1.67, O at 1.95, O at 2.03, O at 2.04, O at 2.09, O at 2.13 Å", "atoms_with_most_spin": [{"atom": "V108", "spin": 0.99}], "unpaired_electrons_tried_in_either_method": [1], "starts": {"HSE06": 2, "r²SCAN": 9}, "largest_force_ev_per_angstrom": 0.021, "relaxed_positions_of_atoms_that_moved_over_0.15_angstrom": {"O7": [5.87, 10.94, 7.37], "O14": [5.88, 5.34, 4.09], "O22": [10.18, 2.72, 4.52], "O25": [4.37, 1.56, 6.72], "O32": [5.88, 7.89, 3.48], "O33": [5.17, 1.05, 9.69], "O36": [8.33, 5.92, 2.87], "O61": [2.65, 10.87, 7.41], "O62": [4.36, 3.05, 3.83], "O63": [8.51, 10.82, 9.88], "Zr75": [7.01, 0.14, 8.99], "Zr83": [6.02, 3.43, 4.84], "Zr102": [8.95, 4.17, 3.67], "Zr104": [2.39, 1.16, 5.88], "V108": [4.92, 2.39, 8.06]}}, {"charge": "−1", "unpaired_electrons": 2, "carriers": "on or beside the defect", "lowest_of_the_charges_tried_at_fermi_levels": "above 2.84 eV and below 4.19 eV", "formation_energy_in_r2scan_ev": 5.9, "correction_included_in_hse06_ev": 0.17, "bonds_of_the_added_V": "O at 1.95, O at 1.97, O at 1.99, O at 2.07, O at 2.08, O at 2.41 Å", "atoms_with_most_spin": [{"atom": "V108", "spin": 1.84}], "unpaired_electrons_tried_in_either_method": [0, 2], "starts": {"HSE06": 2, "r²SCAN": 11}, "largest_force_ev_per_angstrom": 0.04, "relaxed_positions_of_atoms_that_moved_over_0.15_angstrom": {"O7": [5.86, 10.96, 7.38], "O25": [4.44, 1.66, 6.28], "Zr75": [7.03, 0.13, 9.02], "Zr104": [2.49, 1.22, 5.87], "V108": [4.94, 2.49, 7.97]}}, {"charge": "−2", "unpaired_electrons": 3, "carriers": "on or beside the defect", "lowest_of_the_charges_tried_at_fermi_levels": "above 4.19 eV", "formation_energy_in_r2scan_ev": 9.35, "correction_included_in_hse06_ev": 0.48, "bonds_of_the_added_V": "O at 2.10, O at 2.11, O at 2.13, O at 2.13, O at 2.20, O at 2.34 Å", "atoms_with_most_spin": [{"atom": "V108", "spin": 2.65}], "unpaired_electrons_tried_in_either_method": [1, 3], "starts": {"HSE06": 1, "r²SCAN": 11}, "largest_force_ev_per_angstrom": 0.019, "relaxed_positions_of_atoms_that_moved_over_0.15_angstrom": {"O7": [5.88, 10.96, 7.39], "O48": [2.97, 2.79, 8.79], "Zr75": [7.05, 0.16, 9.02], "Zr104": [2.51, 1.25, 5.87], "V108": [4.94, 2.44, 8.05]}}]}